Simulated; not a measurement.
{"formula": "La2AgInS5", "space_group": "Cmc2_1", "property": "dielectric response", "method": {"name": "r²SCAN perturbation theory, at 0 K", "program": "dft"}, "notes": ["The indices and the reflectance, at normal incidence, hold well below the gap and above the vibrations, and the polarisability is by Clausius and Mossotti's relation. A single permittivity is a mean over directions, and the single index and the reflectance follow from the mean electronic permittivity. The principal indices are listed lowest first, and the birefringence is their spread.", "Tensors have x along a and y in the plane of a and b, and a Born tensor is that of the atom at its site's listed position, with a row for each direction of the field. An element's sites are numbered in the structure's order.", "The listed frequencies are harmonic, at Γ and transverse, with each degenerate set given once. Stability away from Γ wasn't calculated.", "The static permittivity is for a cell that keeps its shape, so it leaves out any part from a piezoelectric strain.", "The remaining notes are on the crystal's structure and ground state.", "r²SCAN puts Cu's and Ag's filled d levels too high, so such a compound's gap is typically 0.6 to 1.1 eV too narrow, and can close."], "caution": "Some of these results are doubtful; see the notes after them.", "values": {"static_permittivity": 22.3, "electronic_permittivity": 7.53, "ionic_permittivity": 14.8, "refractive_index": 2.74, "principal_refractive_indices": [2.716, 2.753, 2.764], "birefringence": 0.048, "reflectance_below_the_gap": 0.217, "electronic_polarisability_Å3_per_formula_unit": 33.4, "static_permittivity_tensor": [[20.8, 0, 0], [0, 20.1, 0], [0, 0, 26.0]], "electronic_permittivity_tensor": [[7.58, 0, 0], [0, 7.38, 0], [0, 0, 7.64]], "born_charges_e": [{"site": "Ag", "mean": 1.08, "tensor": [[1.38, 0, 0], [0, 0.71, -0.01], [0, -0.08, 1.15]]}, {"site": "La1", "mean": 4.41, "tensor": [[4.58, 0, 0], [0, 4.26, 0.01], [0, -0.03, 4.39]]}, {"site": "La2", "mean": 4.29, "tensor": [[4.57, 0, 0], [0, 4.23, -0.06], [0, 0.33, 4.06]]}, {"site": "In", "mean": 3.37, "tensor": [[2.94, 0, 0], [0, 3.33, -0.54], [0, -0.32, 3.83]]}, {"site": "S1", "mean": -2.37, "tensor": [[-2.44, 0, 0], [0, -2.45, 0.06], [0, 0.16, -2.22]]}, {"site": "S2", "mean": -2.57, "tensor": [[-2.3, 0, 0], [0, -2.64, 0.04], [0, 0.19, -2.76]]}, {"site": "S3", "mean": -2.78, "tensor": [[-2.81, 0, 0], [0, -2.79, 0.06], [0, -0.15, -2.73]]}, {"site": "S4", "mean": -2.7, "tensor": [[-3.12, 0, 0], [0, -1.57, 0], [0, 0.03, -3.41]]}, {"site": "S5", "mean": -2.73, "tensor": [[-2.81, 0, 0], [0, -3.08, 0.04], [0, 0.06, -2.32]]}], "infrared_active_frequencies_cm-1": [23, 28, 47, 54, 58, 65, 71, 77, 78, 80, 88, 101, 108, 112, 115, 123, 128, 132, 145, 155, 161, 170, 172, 181, 182, 190, 192, 202, 219, 233, 239, 243, 253, 268, 275, 283, 284, 292, 297, 310, 323, 327], "permittivity_that_each_adds": [0.01, 0.78, 0.66, 0.14, 0.22, 0.07, 0.01, 0.26, 0.04, 0.16, 0.5, 0.0, 0.06, 0.08, 0.51, 0.02, 0.0, 0.56, 2.03, 1.17, 1.29, 0.01, 2.24, 1.18, 1.62, 0.16, 0.02, 0.4, 0.01, 0.0, 0.03, 0.17, 0.09, 0.0, 0.02, 0.0, 0.02, 0.06, 0.04, 0.02, 0.02, 0.12], "other_optical_frequencies_cm-1": [43, 55, 73, 77, 125, 164, 175, 193, 328], "highest_polar_longitudinal_frequency_cm-1": 342}, "structure": {"cell": {"a": 4.091, "b": 17.466, "c": 11.437}, "sites": [["Ag", "4a", 0, 0.2283, 0], ["La", "4a", 0, 0.1166, 0.2901], ["La", "4a", 0, 0.1264, 0.67], ["In", "4a", 0, 0.4131, 0.4665], ["S", "4a", 0, 0.0313, 0.0553], ["S", "4a", 0, 0.3, 0.3269], ["S", "4a", 0, 0.3071, 0.6462], ["S", "4a", 0, 0.3691, 0.9837], ["S", "4a", 0, 0.4872, 0.2716]], "relaxed_in": "r²SCAN", "starting_structure": "a calculated one from the Alexandria database"}, "ground_state": {"method": "r²SCAN", "program": "dft", "energy_above_hull_meV_per_atom": 34, "magnetic_order": "none"}, "notes_on_the_results": {"notes": ["The k-mesh may be coarse for the vibrations. It wasn't refined further, since a small error in their forces would change the static permittivity by under 4%.", "Of the 14.8 that the ions add to the mean permittivity, 2.24 comes from the vibration at 172 cm⁻¹ (kinetic energy 86% S and 13% La), 2.03 from that at 145 cm⁻¹ (81% S and 16% La) and 1.62 from that at 182 cm⁻¹ (86% S). The lowest vibration that adds 0.1 or more is at 28 cm⁻¹ (80% Ag), and adds 0.78. The polar vibrations' mean frequency, weighted by what each adds and taken over inverse squares, is 85 cm⁻¹.", "The lowest optical vibration's kinetic energy is 91% Ag, and the highest one's 86% S and 14% In."], "on_the_method": {"known_error": "In our tests against measurements, in r²SCAN, electronic permittivities over 5, in transition metals' compounds, were typically 16% too high (12 crystals), and static ones from 20 to 40 were 16% off (20, mostly measured at room temperature)."}}, "run_times": {"this_property": ["r²SCAN DFPT Γ-point phonons, permittivity and Born charges with their ground state (18 atoms, 40 k-points, further k-points of its own for the field's response): 95 s on 16 vCPUs (Intel Xeon)."]}}